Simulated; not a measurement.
{"formula": "K3CeY2S6", "space_group": "C2/m", "property": "orbital make-up of the electronic states", "method": {"name": "r²SCAN+rVV10, with Löwdin's projections of the states", "program": "our DFT code", "known_error": "In our tests on 61 crystals, our DFT code and VASP agreed within 0.05 eV on a centre and 1 point on a share nine times in ten, but another choice of orbitals often changes a share by 10 to 60% of itself, and typically moves a centre by 0.1 eV, or by 0.3 for an early metal's d and 0.7 for a metal's p."}, "notes": ["Our DFT code projects the states on free atoms' orbitals, made orthogonal by Löwdin's method, and our own script averages over energy, so counts and shares are approximate.", "A shell's centre is the mean energy of the middle 80% of its filled states, over all its element's atoms, and its marks are the means around their 10% and 90% points. Its count includes its share of the bonds, so a formally empty shell has one too.", "Energies are from the valence-band top, and states are counted down to −12 eV, or −17 for K 3p, Ce 5d, Y 4d and S 3p. A shell may have gaps between its marks, so its centre is a mean and needn't be a level. Weight in a distant band can pull a mark far out, and the centre too.", "The shares of the highest filled and the lowest empty state are means over any states that are degenerate with them. Those within 0.3 eV can differ, since a flatter band nearby can outweigh that state.", "The rest of the states lies in shells that aren't named, such as most elements' outer s, or in no orbital, as between the atoms. Most metals' empty p shells aren't projected on, so their neighbours' counts and shares take in part of that weight.", "The d shells of Ce and Y are wide enough to take in part of the neighbours' states, so their weight in the filled states can be too high.", "These states are calculated without spin–orbit coupling, which would split Ce 4f.", "The remaining notes are on the crystal's structure and ground state.", "r²SCAN leaves the 4f electron of trivalent Ce at the Fermi level, which can make an insulator a metal. A partly filled 4f shell has several states in r²SCAN, and a calculation can end in one that is up to 0.1 eV per atom above the lowest.", "Beside the open 4f shell of trivalent Ce, Eu or Yb, the gap in r²SCAN+rVV10 usually opens at the 4f levels, and was 4 to 8 times too narrow in our tests on five oxides.", "r²SCAN+rVV10 can choose the wrong magnetic order, or give one to a crystal that really has none."], "caution": "The crystal's structure or ground state is in some doubt; see the notes after the results.", "values": {"filled_shells": {"K 3p": {"electrons_per_atom": 6.0, "centre_eV": -14.57, "lower_mark_eV": -14.7, "upper_mark_eV": -14.3}, "Ce 5d": {"electrons_per_atom": 1.7, "centre_eV": null, "lower_mark_eV": null, "upper_mark_eV": -3.0}, "Ce 4f": {"electrons_per_atom": 1.2, "centre_eV": -0.3, "lower_mark_eV": -2.6, "upper_mark_eV": 0.0}, "Y 4d": {"electrons_per_atom": 1.7, "centre_eV": null, "lower_mark_eV": null, "upper_mark_eV": -3.0}, "S 3p": {"electrons_per_atom": 4.9, "centre_eV": -3.25, "lower_mark_eV": -4.2, "upper_mark_eV": -2.4}}, "shares_within_0.3_eV_of_the_valence_band_top_percent": {"Ce 4f": 99, "Y 4d": 1}, "shares_within_0.3_eV_of_the_conduction_band_bottom_percent": {"Ce 4f": 53, "Y 4d": 25, "Ce 5d": 10, "S 3p": 4, "the rest": 8}, "shares_of_the_highest_filled_state_percent": {"Ce 4f": 100}, "shares_of_the_lowest_empty_state_percent": {"Y 4d": 47, "Ce 5d": 28, "S 3p": 7, "the rest": 18}, "other_spins_edge_below_the_valence_band_top_eV": 1.99, "other_spins_edge_above_the_conduction_band_bottom_eV": 0.06, "top_and_bottom_have_opposite_spins": false}, "structure": {"cell": {"a": 7.086, "b": 12.272, "c": 7.638, "beta": 108.04}, "sites": [["K", "2a", 0, 0, 0], ["K", "4g", 0, 0.3351, 0], ["Ce", "2d", 0, 0.5, 0.5], ["Y", "4h", 0, 0.1669, 0.5], ["S", "4i", 0.2258, 0, 0.706], ["S", "8j", 0.2403, 0.3286, 0.7064]], "relaxed_in": "r²SCAN+rVV10", "starting_structure": "a calculated one from the Alexandria database"}, "ground_state": {"method": "r²SCAN+rVV10", "program": "our DFT code", "energy_above_hull_meV_per_atom": 4, "magnetic_order": "ferromagnetic", "kind_of_order_is_decided_in_this_method": false}, "notes_on_the_results": {"notes": ["Part of Ce 5d lies far down, among the s bands, which pull its lower mark down to −12.9 eV, and can pull its centre too, which comes out at −4.71 eV, so neither is given as a value.", "Part of Y 4d lies far down, among the s bands, which pull its lower mark down to −12.8 eV, and can pull its centre too, which comes out at −4.53 eV, so neither is given as a value.", "The highest energy at which K 3p holds most of the states is −14.44 eV, and the next band begins 0.85 eV above that.", "The remaining notes are on the crystal's structure and ground state.", "The magnetic order is undecided, since the lowest states are too close to rank with confidence. The spins lie 7.1 Å or more apart and hardly couple, so they would be paramagnetic at all but the lowest temperatures."]}, "run_times": {"this_property": ["Our DFT code, r²SCAN+rVV10 single point with density of states (12 atoms, 100 k-points, 800-point k-mesh for the density of states, spin-polarised): 67 s on 16 vCPUs (Intel Xeon)."]}}